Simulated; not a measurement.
{"formula": "Ba3MgRuIrO9", "space_group": "P-3m1", "property": "band gap and magnetic moments under pressure", "method": {"name": "r²SCAN, from cells of slightly less and more volume with the shape and atoms relaxed, at 0 K", "program": "dft", "known_error": "In our tests of r²SCAN on nine mostly stiff crystals without moments, the gap's dE/d ln V was on average 1.0 eV from the measured one and its dE/dP 7 meV per GPa, though a soft crystal's error per GPa can be many times that, and those tests say nothing of a magnet's slopes."}, "notes": ["The remaining notes are on the crystal's structure and ground state.", "With spin–orbit coupling a gap in r²SCAN is usually too narrow, so it needn't be nearer the real one than the gap without.", "The magnetic orders were compared without spin–orbit coupling, which is strong on Ru and Ir, and can change which is lowest.", "r²SCAN can choose the wrong magnetic order, or give one to a crystal that really has none."], "caution": "Some of these results are doubtful; see the notes after them.", "values": {"gap_slope_with_pressure_meV_per_GPa": -5.3, "gap_slope_with_log_volume_eV": 0.61, "least_direct_gap_slope_with_log_volume_eV": 0.61, "log_moment_slope_with_log_volume": 0.4, "hydrostatic_bulk_modulus_GPa": 116}, "structure": {"cell": {"a": 5.773, "c": 14.212}, "sites": [["Ba", "2c", 0, 0, 0.2488], ["Ba", "2d", "1/3", "2/3", 0.0883], ["Ba", "2d", "1/3", "2/3", 0.41], ["Mg", "1a", 0, 0, 0], ["Mg", "1b", 0, 0, 0.5], ["Ru", "2d", "1/3", "2/3", 0.6531], ["Ir", "2d", "1/3", "2/3", 0.8448], ["O", "6i", 0.1717, 0.8283, 0.583], ["O", "6i", 0.1709, 0.8291, 0.9181], ["O", "6i", 0.484, 0.516, 0.7498]], "relaxed_in": "r²SCAN", "starting_structure": "a calculated one from the Materials Project"}, "ground_state": {"method": "r²SCAN", "program": "dft", "energy_above_hull_meV_per_atom": 3, "band_gap_eV": 0.17, "band_gap_with_spin_orbit_eV": 0.0, "magnetic_order": "antiferromagnetic"}, "notes_on_the_results": {"notes": ["With 1% less and more volume (steps of 0.01 in ln V), and the shape and atoms relaxed, in the same magnetic order, the pressure changes by +1.19 and −1.14 GPa, which is a bulk modulus of 116 GPa. Each 1% of volume changes a by 0.33% and c by 0.33%.", "The r²SCAN gap changes by −6 meV when squeezed and by +6 meV when stretched, so dE/d ln V is 0.61 eV and dE/dP is −5.3 meV per GPa.", "The gap stays direct, so the least direct gap has nearly the same slope.", "The integral of the spin density's size, which is 0.30 μB per atom, changes by −0.42% when squeezed and by +0.38% when stretched, so d ln m/d ln V is 0.40.", "A slope of under 1 eV in the volume is within the method's error, so even its sign is unsure.", "Spin–orbit coupling closes the gap in r²SCAN, so these values, which leave it out, may be far off.", "The remaining notes are on the crystal's structure and ground state.", "In its magnetic order, a distortion strains the crystal by up to 0.4% and shifts atoms by up to 0.02 Å, which is averaged out in the structure that is given.", "Without a U, the gap in r²SCAN of a compound with moments on an open d shell can be several times too narrow."]}, "run_times": {"this_property": ["r²SCAN relaxation in a fixed cell, 7 runs (60 atoms, 64 k-points, spin-polarised): from 73 s (1 step) to 4.0 min (7 steps) on 16 vCPUs (AMD EPYC), summing to 18 min.", "r²SCAN single point with band energies, 3 runs (60 atoms, 64 k-points, spin-polarised): from 1.7 min to 2.3 min (both of those: bands at 79 k-points) on 16 vCPUs (AMD EPYC), summing to 5.9 min.", "Together these used 6.3 vCPU-hours."]}}